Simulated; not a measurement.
{"step": "CCHCHCCCHCHC* → CHCHCCCHCHC* + C*", "face": "Ir(100)", "about": "Part of a network of reactions for the thermal atomic layer deposition of Ir on itself. The slab was cut from the crystal at rev-vdW-DF2's lattice (a = 3.859 Å), and is 7.7 Å thick, with its lowest 60% of atoms held. In rev-vdW-DF2 its surface energy is 22% above that of the lowest face that was tried, (111). In rev-vdW-DF2's tests of this slab with Cl, CO and an adatom, a finer k-mesh than the energies' moved an energy of adsorption by up to 0.009 eV (0.5%), a wider cell (where the site was the same) by 0.02 eV (0.9%), and more held layers by 0.06 eV (3.3%), where the percentages are of those energies' mean size. This face is as it was cut. A real clean Ir(100) takes on a denser, nearly hexagonal top layer, which many adsorbates undo, and which wasn't calculated.", "method": "Plane-wave PAW DFT in our DFT code. rev-vdW-DF2 made the structures and vibrations, from starts that learned potentials proposed, and r²SCAN+rVV10, optB88-vdW and RPBE are single points on those structures. optB88-vdW is close kin to rev-vdW-DF2, so their agreement shows little, and RPBE has no dispersion, so it binds large fragments too weakly. A star marks what is adsorbed. Each fragment is alone in its cell on a clean face, where a film that grows is crowded and rough. Energies are electronic, with no zero-point energy unless they say so. The slab is Ir80, with its lowest 48 atoms held, in a cell of 1.19 nm² by 25 Å, with a dipole correction. Its k-mesh is 2×2 shifted for structures and 3×3 shifted for energies, which are extrapolated from a Gaussian smearing of 0.2 eV. Each energy had a search for lower electronic states. rev-vdW-DF2's also tested for a magnet, and the other methods have spin only where it found one. Wavenumbers are with the slab held still, so by the reduced mass the stretch of a bond to one of its atoms is too low, by up to about half where that atom is much the lighter. Reactants and products are each at their lowest found, and apart, from runs that aren't among those timed here. Atoms count as bonded within 1.22 times the sum of their covalent radii plus 0.1 Å, and hollows of different stacking aren't told apart.", "search": "The learned potential PET-MAD began 18 scans and 40 guesses with the bonds half made, and refined the lowest, which it also tried at 24 other places. Another learned potential climbed from 32 copies of the lowest tops. DFT tried 4 of the lowest paths, and a lower one may exist. Moves between sites and conformers are taken to be faster than the step. One calculator jumped between all these structures, which is the likely cause of any warning on its trajectory's energy.", "known_errors": ["Against 15 barriers of small molecules on Ru, Rh, Ir and NiAl, derived from measurements (three are those of functionals that match molecular beams, one of them RPBE), the mean absolute error was 0.41 eV (46% of the mean size) in rev-vdW-DF2, 0.50 (55%) in r²SCAN+rVV10, 0.35 (39%) in optB88-vdW and 0.16 (18%) in RPBE. On average rev-vdW-DF2 put the 7 from the gas 0.56 eV (77%) too low, the 5 splittings on the surface 0.29 eV (31%) too low and the 3 recombinations 0.28 eV (22%) too high. In rev-vdW-DF2, 29 differences between them of over 0.2 eV (0.87 on average) were 58% off, and 86% had the right sign. So rev-vdW-DF2 missed our pass mark (0.2 eV and 25%, with differences under 50% off and 85% right in sign). RPBE met it. Trends between faces are barely tested. No measured case had a halogen, a precursor or a large ligand, or was on Mo or a silicide.", "A random 162 steps were searched again on PET-MAD alone, about three times as hard and from another seed. In rev-vdW-DF2 its top was over 0.1 eV lower (about 14% of a typical barrier) in 24, and that much higher in 11. Only 10 of the lower ones were converged saddles that lead to the products, and those were at most 0.5 eV lower.", "As a test of the program alone, VASP made r²SCAN+rVV10 single points on the same structures for 1099 steps of smaller fragments without spin. Its barriers differed from our DFT code's by a mean 0.004 eV (0.6% of their mean size), and by at most 0.03."], "outcome": "The top is a saddle that was converged on DFT's forces, with a negative curvature along its mode. DFT relaxations from its two sides gave the structures before and after it. Those could stop at 0.05 eV/Å, so either may be a shelf and no true minimum.", "top_above_the_reactants_eV": {"rev-vdW-DF2": 1.45, "r²SCAN+rVV10": 1.59, "optB88-vdW": 1.48, "RPBE": 1.39, "range": "0.20 eV, 14% of their mean size (0.14 eV without RPBE)"}, "reaction_energy_eV": {"rev-vdW-DF2": -0.45, "r²SCAN+rVV10": -0.53, "optB88-vdW": -0.36, "RPBE": -0.43, "range": "0.17 eV, 38% of their mean size (0.17 eV without RPBE)", "signs": "agree"}, "rates": {"about": "By transition-state theory, at kT/h over the highest in free energy of the top and the two sides, with no tunnelling, diffusion or count of equivalent paths. Where two fragments meet, a constant is per site, and is to be multiplied by both coverages. The adsorbate's atoms vibrate harmonically on a rigid slab, with imaginary modes and those under 50 cm⁻¹ raised to that, which understates the entropy of what is loosely bound.", "°C": [200, 300, 400], "forward": {"rev-vdW-DF2_zero_point_change_to_the_top_eV": -0.1, "rev-vdW-DF2_prefactor_over_the_top_at_300_°C_per_s": "1.7e+13", "log10_rate_constant_per_s": {"rev-vdW-DF2": [-1.2, 1.4, 3.2], "r²SCAN+rVV10": [-2.7, 0.2, 2.2], "optB88-vdW": [-1.5, 1.2, 3.0], "RPBE": [-0.5, 2.0, 3.7], "range": [2.2, 1.8, 1.5], "range_without_RPBE": [1.5, 1.2, 1.0]}}, "backward": {"rev-vdW-DF2_zero_point_change_to_the_top_eV": -0.03, "rev-vdW-DF2_prefactor_over_the_top_at_300_°C_per_s": "1.2e+13", "log10_rate_constant_per_s": {"rev-vdW-DF2": [-7.0, -3.4, -0.9], "r²SCAN+rVV10": [-9.2, -5.2, -2.5], "optB88-vdW": [-6.2, -2.8, -0.4], "RPBE": [-6.0, -2.6, -0.2], "range": [3.2, 2.6, 2.3], "range_without_RPBE": [3.0, 2.4, 2.1]}}}, "in_rev-vdW-DF2": {"apart": {"CCHCHCCCHCHC*": "C to 2 Ir (×3); C to 1 Ir (×4); C to 3 Ir", "C*": "C to 4 Ir", "CHCHCCCHCHC*": "C to 2 Ir (×4); C to 1 Ir (×2)"}, "along_the_path": {"before": {"eV_against_the_top_on_the_structures_mesh": -0.97, "parting_C10–C12_Å": 1.48, "bonded": "C to 2 Ir (×3); C to 1 Ir (×2); C to 4 Ir"}, "top": {"eV_against_the_top_on_the_structures_mesh": 0.0, "parting_C10–C12_Å": 2.02, "bonded": "C to 2 Ir (×3); C to 1 Ir (×2); C to 4 Ir"}, "after": {"eV_against_the_top_on_the_structures_mesh": -1.71, "parting_C10–C12_Å": 3.26, "bonded": "C to 2 Ir (×4); C to 1 Ir (×2); C to 4 Ir"}}, "at_the_top": {"bonds_to_the_slab_Å": {"C1–Ir(s)": [1.91, 2.02], "C4–Ir(s)": [2.2], "C6–Ir(s)": [2.11, 2.24], "C7–Ir(s)": [2.06, 2.14], "C10–Ir(s)": [2.12], "C12–Ir(s)": [2.04, 2.06, 2.11, 2.22]}, "own_bonds_Å": {"C1–C2": 1.43, "C2–C4": 1.45, "C4–C6": 1.44, "C6–C7": 1.46, "C7–C8": 1.45, "C8–C10": 1.39}, "bader_charge_e": -1.2, "bader_charges_e": {"C1": -0.31, "C2": -0.07, "C4": -0.08, "C6": -0.17, "C7": -0.23, "C8": 0.02, "C10": -0.13, "C12": -0.5}, "work_function_eV": {"clean": 5.81, "with_it": 4.85}, "d_band_centre_of_the_bonded_atoms_when_clean_eV": -2.02, "largest_move_of_a_slab_atom_Å": 0.28, "wavenumbers_cm-1": "434i 175 210 220 285 317 342 370 388 421 437 464 479 490 511 591 671 716 742 781 865 868 916 1014 1073 1110 1143 1207 1244 1313 1346 1370 3011 3060 3061 3075", "structure_Å": "C1 0.00 0.00 1.29; C2 1.17 -0.19 2.09; H3 1.59 0.59 2.73; C4 1.53 -1.58 2.25; H5 2.30 -1.91 2.95; C6 0.65 -2.50 1.56; C7 0.73 -3.95 1.52; C8 1.07 -4.97 2.49; H9 0.79 -4.83 3.54; C10 1.78 -6.11 2.14; H11 2.08 -6.81 2.92; C12 3.34 -5.67 0.92; Ir(s) -0.74 -1.58 0.27; Ir(s) -0.81 1.24 0.08; Ir(s) 2.09 -1.56 0.12; Ir(s) 1.98 -4.24 -0.10; Ir(s) -0.79 -4.29 0.05; Ir(s) 1.89 -6.94 0.19; Ir(s) 4.65 -6.99 0.09; Ir(s) 4.66 -4.27 0.06"}}, "run_times": ["a search for a fragment's poses with the learned potential PET-MAD (92 atoms): 694 s on 16 vCPUs (AMD EPYC).", "a search for a step's saddles with the learned potential PET-MAD (92 atoms): 1,118 s on 16 vCPUs (AMD EPYC).", "rev-vdW-DF2 search for a saddle and its ends in our DFT code, with the learned potential PET-MAD choosing the steps, 2 runs (92 atoms): 550 to 1,659 s each on 16 vCPUs (AMD EPYC, Intel Xeon).", "rev-vdW-DF2 relaxation of a slab in our DFT code (80 atoms): 58 s on 16 vCPUs (Intel Xeon).", "rev-vdW-DF2 single point on a slab in our DFT code, with a search for lower electronic states, 3 runs (80 to 92 atoms): 29 to 641 s each on 16 vCPUs (AMD EPYC).", "r²SCAN+rVV10 single point on a slab in our DFT code, with a search for lower electronic states, 2 runs (80 to 92 atoms): 193 to 413 s each on 16 vCPUs (AMD EPYC, Intel Xeon).", "optB88-vdW single point on a slab in our DFT code, with a search for lower electronic states, 2 runs (80 to 92 atoms): 49 to 85 s each on 16 vCPUs (AMD EPYC).", "RPBE single point on a slab in our DFT code, with a search for lower electronic states, 2 runs (80 to 92 atoms): 52 to 56 s each on 16 vCPUs (AMD EPYC).", "searches for saddles and their ends with a learned potential, and not DFT (92 atoms): 18 s on one shared H100.", "rev-vdW-DF2 force constants of an adsorbate by finite differences in our DFT code, 2 runs (92 atoms): 787 to 827 s each on 16 vCPUs (AMD EPYC)."]}